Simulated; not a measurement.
{"formula": "BaSrGaAl", "space_group": "Amm2", "property": "Bader charges", "method": {"name": "r²SCAN, with Bader's analysis of the density", "program": "our DFT code", "known_error": "In our tests on over 100 crystals, our DFT code's and VASP's mean charges of an element differed by 0.01 e in the median, and by about 0.3 e at most, in perchlorates, where our DFT code's match a calculation with all the electrons."}, "notes": ["A Bader charge is not an oxidation state: in a salt it's usually smaller, and in an alloy it also counts how the atoms share the space.", "Our own script averages the atoms' charges, and gives any maximum of the density on a bond between two like atoms of a non-metal or metalloid to those atoms.", "Electrons between the atoms, as in an electride, count as an atom's unless the density has a maximum there."], "structure": {"cell": {"a": 4.514, "b": 5.049, "c": 12.276}, "sites": [["Ba", "2a", 0, 0, 0], ["Sr", "2b", 0.5, 0, 0.2815], ["Ga", "2b", 0.5, 0, 0.5932], ["Al", "2a", 0, 0, 0.6986]], "relaxed_in": "r²SCAN", "starting_structure": "a calculated one from the Alexandria database"}, "values": {"mean_charges_e": {"Ba": 1.09, "Sr": 1.28, "Ga": -1.82, "Al": -0.55}, "mean_basin_volumes_Å3": {"Ba": 34.0, "Sr": 25.3, "Ga": 43.2, "Al": 37.3}}, "ground_state": {"method": "r²SCAN", "program": "our DFT code", "energy_above_hull_meV_per_atom": 59, "magnetic_order": "none"}, "run_times": {"this_property": ["Our DFT code, r²SCAN single point with Bader charges (4 atoms, 1,600 k-points): 48 s on 4 vCPUs (Intel Xeon)."]}}